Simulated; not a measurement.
{"formula": "C12H15Cl2NO4", "space_group": "P-1", "property": "refractive index and optical absorption", "method": {"name": "r²SCAN+rVV10 by independent particles, moved to HSE06's gap, without excitons, local fields, phonons or spin–orbit coupling", "program": "dft", "known_error": "In our tests on three crystals of molecules or rare-gas atoms the refractive index was 6 to 9% too high, partly because their relaxed cells are denser than the measured ones."}, "notes": ["Local fields, which are strong in a molecule or a molecular ion, would lower the index most along its bonds, and can halve the birefringence, though they hardly changed a carbonate's.", "The onsets rest on HSE06's gap, which is too narrow in such crystals, and leave out excitons, which lower a real edge and so take back much of that error, or reverse it. In our two tests, that gap lay 0.3 and 0.4 eV above the measured edge of absorption.", "Coordinates of k are in the reciprocal axes of the conventional cell.", "The remaining notes are on the crystal's structure and ground state.", "In a crystal of molecules, the gap in r²SCAN+rVV10 was typically 35 to 45% narrower than by G₀W₀ in our tests."], "structure": {"cell": {"a": 5.202, "b": 11.025, "c": 11.399, "alpha": 87.21, "beta": 85.03, "gamma": 76.63}, "sites": [["C", "2i", 0.0062, 0.0252, 0.2119], ["C", "2i", 0.0514, 0.762, 0.3395], ["C", "2i", 0.0697, 0.6366, 0.3169], ["C", "2i", 0.1206, 0.4217, 0.6296], ["C", "2i", 0.146, 0.175, 0.5802], ["C", "2i", 0.2197, 0.944, 0.2842], ["C", "2i", 0.2796, 0.4176, 0.0599], ["C", "2i", 0.2886, 0.2739, 0.9159], ["C", "2i", 0.3213, 0.3618, 0.5499], ["C", "2i", 0.3246, 0.2396, 0.5258], ["C", "2i", 0.482, 0.3273, 0.1284], ["C", "2i", 0.5134, 0.8252, 0.0225], ["H", "2i", 0.0779, 0.411, 0.0918], ["H", "2i", 0.0854, 0.2668, 0.9457], ["H", "2i", 0.1652, 0.0782, 0.5613], ["H", "2i", 0.1878, 0.9753, 0.3752], ["H", "2i", 0.2265, 0.5894, 0.2551], ["H", "2i", 0.2988, 0.5126, 0.0715], ["H", "2i", 0.311, 0.8252, 0.0572], ["H", "2i", 0.2895, 0.1783, 0.1466], ["H", "2i", 0.3185, 0.2608, 0.8215], ["H", "2i", 0.3169, 0.6635, 0.8989], ["H", "2i", 0.4152, 0.9567, 0.2508], ["H", "2i", 0.3783, 0.8673, 0.8582], ["H", "2i", 0.4457, 0.3415, 0.2228], ["H", "2i", 0.4689, 0.4074, 0.5075], ["H", "2i", 0.4451, 0.0841, 0.9656], ["O", "2i", 0.0189, 0.1383, 0.1971], ["O", "2i", 0.1679, 0.0213, 0.8249], ["O", "2i", 0.2364, 0.8137, 0.2794], ["O", "2i", 0.3221, 0.3952, 0.937], ["N", "2i", 0.4674, 0.1975, 0.106], ["Cl", "2i", 0.1139, 0.5743, 0.664], ["Cl", "2i", 0.4353, 0.8351, 0.5791]], "relaxed_in": "r²SCAN+rVV10", "starting_structure": "a measured one from the Crystallography Open Database"}, "values": {"refractive_index_at_long_wavelengths": 1.71, "electronic_permittivity": 2.93, "refractive_index_at_589_nm": 1.74, "refractive_index_at_589_nm_by_polarisation": {"at 38° from c": 1.58, "at 50° from a": 1.79, "at 16° from b": 1.85}, "birefringence_at_long_wavelengths": 0.246, "birefringence_at_589_nm": 0.274, "abbe_number": 31, "onset_of_direct_absorption_at_1_per_μm_eV": 4.84, "onset_above_band_gap_eV": 0.0, "onset_of_direct_absorption_at_10_per_μm_eV": 4.92, "direct_absorption_at_589_nm_per_μm": 0, "efficiency_of_an_ideal_solar_cell_0.5_μm_thick_by_direct_absorption_percent": 0.0}, "ground_state": {"method": "r²SCAN+rVV10", "program": "dft", "energy_above_hull_meV_per_atom": 254, "magnetic_order": "none"}, "notes_on_the_results": {"notes": ["Every transition is moved up by 0.88 eV, which makes the least direct gap 4.84 eV, as in HSE06. That is also its band gap.", "The transition across r²SCAN+rVV10's least direct gap, at a point near k = (0.11, 0.5, −0.19), is weak: its Kane energy 2|p|²/m is 0.17 eV, as a mean over polarisations. The first transition at that point whose mean Kane energy is 1 eV or more lies 0.14 eV higher. But absorption is strong just above that gap, so the transition across the least direct gap doesn't describe the edge.", "Some polarisation reaches 1 per μm at 4.84 eV, and at 4.95 eV all of them do, a spread of 0.11 eV. The first polarisation lies at 28° from b and the last at 34° from c, 84° apart.", "Up to 12 eV, the mean ε₂, smoothed by 0.1 eV, has 6 peaks, of which the lowest in energy and the most prominent are 2.0 at 5.0 eV, 2.6 at 5.9 eV, 1.3 at 7.6 eV and 3.4 at 11.3 eV.", "The remaining notes are on the crystal's structure and ground state.", "Its volume ends 6% smaller than in the measured structure from which it began. The calculation leaves out thermal and zero-point expansion."]}, "run_times": {"this_property": ["HSE06 single point with band energies (68 atoms, 12 k-points, bands at 5 k-points): 85 s on 32 vCPUs (Intel Xeon).", "r²SCAN+rVV10 single point with independent-particle optics (68 atoms, 40 k-points, 20-point k-mesh for the optics, 264 bands, k·p interpolation between the k-points): 77 s on 16 vCPUs (Intel Xeon).", "r²SCAN+rVV10 single point with independent-particle optics (68 atoms, 40 k-points, 1 k-point for the optics, 101 empty bands): 58 s on 16 vCPUs (Intel Xeon).", "Together these used 81 vCPU-minutes."]}}